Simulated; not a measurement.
{"material": "amorphous SiO₂/largely crystalline HfO₂ with an oxide layer of 50% Al and 50% Eu", "family": "dipole layers between amorphous silica and largely crystalline hafnia", "design": {"dopant": "Eu", "codopant": "Al", "share": 50}, "added_cations_1e14_per_cm2": {"Al": 3.63, "Eu": 3.63}, "method": "Learned potentials made this structure. NEP89 quenched the two films, and PET-MAD relaxed them, and then, with every mass set to 25 u, melted the middle of the stack at 5000 K, held it at 3200 K for 4.5 ps, cooled it to 1400 K in 9 ps and then to 100 K, and relaxed it. r²SCAN in VASP at 420 eV (PAW, Γ point, dipole correction) then relaxed it for up to 12 steps, towards 0.12 eV/Å. Atoms tagged 0 stayed where the potentials put them, and those tagged 2 moved as one body. A threshold shift is the vacuum step of a blank, which is the same stack with a layer of HfO₂, less this stack's. The learned potential is poor for open 4f shells, so it melted Y in place of Eu, and only the DFT relaxation tells the two apart. There Eu is trivalent, with its 4f electrons held in the core, so their levels are left out of the gap. Our DFT code has no PAW file of Eu, Gd or Yb with 4f in the core, so VASP calculated these cells. The undoped ones are our DFT code's.", "check_against_measurements": "This method missed its check: for six elements, differences between mean shifts were 0.32 V off, where 0.25 was allowed and predicting no change gives 0.44. That supports a large change's direction, and not its size. The other quantities are unchecked. Measured with Al alone, in other stacks: +40 mV for each 10¹⁴/cm² (Suarez-Segovia et al., IEEE Electron Device Letters), and +0.12 V for 0.56 nm of its oxide (Zheng et al., IEEE Transactions on Electron Devices, 2022). No measured shift was compared for Eu.", "limits": "There is no silicon channel, gate metal or fixed charge, and the layer was put at the interface by hand. The potentials have no explicit long-range electrostatics. PET-MAD's energies favour large dipoles more than r²SCAN's do, so it probably exaggerates differences between layers. The slab's free faces can set its gap. The melt's height is fixed by an assumed volume for each oxide, which the added thickness mostly repeats.", "note": "This is one small glass. Its step scatters from glass to glass by 0.6 to 1.2 V, depending on the layer, so only the mean of many is a prediction. A state's shares are of its weight inside VASP's PAW spheres, and another division would give other shares.", "zero_of_the_shifts": "The blank only adds HfO₂ to HfO₂, which should shift nothing, yet its vacuum step lies 0.26 ± 0.05 V from that of the stack with no layer, for an unknown cause. So the zero of these shifts is unsure by about that much, and those from the blank were mostly more negative than the measured ones. This layer's mean shift is negative from the blank and positive from the stack with no layer, so the calculation doesn't show which way it moves a threshold.", "threshold_shift_of_all_cells_V": {"mean": -0.202, "standard_error": 0.072, "cells": 128, "mean_from_the_stack_with_no_layer": 0.062}, "r2SCAN": {"vacuum_step_hafnia_less_silica_eV": -1.593, "slab_gap_eV": 3.207, "highest_filled_state_shares": {"O": 0.89, "Si": 0.0, "Hf": 0.05, "Al": 0.0, "Eu": 0.05}, "lowest_empty_state_shares": {"O": 0.13, "Si": 0.0, "Hf": 0.71, "Al": 0.0, "Eu": 0.16}, "threshold_shift_V": 0.859, "largest_force_left_eV_per_angstrom": 0.208, "dopants": {"Al": {"effective_coordination_number": 4.3, "oxygen_bond_angstrom": 1.799, "share_of_its_oxygens_on_Si": 0.12, "share_of_its_oxygens_on_Hf": 0.81}, "Eu": {"effective_coordination_number": 4.44, "oxygen_bond_angstrom": 2.255, "share_of_its_oxygens_on_Si": 0.2, "share_of_its_oxygens_on_Hf": 0.75}}, "Si_O_Si_bridges": 46, "oxygens_on_one_Si": 6, "O_O_bonds": 0}, "structure_from_the_learned_potentials": {"cell_angstrom": [10.5, 10.5, 29.0], "elements": "O O Si O O O O O O O Si O O O Si Si O O Si Si O O Si Si O O Si O Si Si O Si Si Si Si Si O Si Si O Si O Si O O O O O Si O O O O O O Si O O O O O O O Si O O Si O O O O O O Hf Hf Hf O O O Hf O O O O O Hf O O O Hf Hf Hf O O O Hf O O O O O Hf O O O O O O O Hf O O O O Hf O Hf O O Hf Hf O O O Hf O O O O O Hf O Hf Hf Hf Hf O Hf O O O Hf O Hf O O O O Al Eu O Al Eu Eu O O Eu Al O O O Al O O", "tags": "10100010110100101111011010000011100011111111101011110000100000100001011122112221211122111112122221211212212122121111121221112222222111121112222111111111111111111111", "positions_angstrom": [[8.546, 8.855, 10.135], [10.096, 2.97, 6.177], [1.397, 9.226, 11.288], [10.276, 7.886, 8.3], [8.275, 9.634, 7.657], [0.673, 5.413, 7.419], [8.608, 5.242, 10.408], [6.567, 9.819, 5.512], [0.114, 3.696, 11.028], [2.747, 8.358, 11.421], [7.968, 6.648, 6.526], [4.706, 7.196, 12.384], [10.433, 0.871, 7.722], [6.603, 4.826, 8.518], [6.092, 6.274, 12.391], [10.237, 1.318, 6.167], [4.568, 9.836, 12.251], [8.164, 9.91, 12.57], [6.901, 1.916, 11.428], [1.534, 3.792, 11.823], [8.426, 7.992, 5.67], [3.567, 1.279, 10.95], [8.624, 0.775, 13.342], [3.906, 7.888, 8.076], [0.567, 5.912, 9.747], [9.047, 0.356, 5.543], [1.273, 0.52, 8.553], [5.052, 3.951, 6.697], [8.095, 9.594, 6.044], [8.754, 8.41, 8.609], [5.608, 1.826, 12.411], [4.453, 8.505, 11.244], [3.168, 2.385, 9.873], [2.573, 0.771, 6.013], [4.541, 2.48, 7.147], [5.128, 10.182, 6.177], [0.192, 8.286, 11.75], [1.495, 1.064, 13.477], [7.419, 9.562, 11.101], [7.515, 6.911, 12.743], [7.04, 4.726, 10.048], [6.18, 8.576, 11.002], [4.286, 0.884, 12.346], [2.768, 3.72, 10.757], [1.433, 5.136, 12.744], [2.347, 10.496, 7.448], [8.185, 2.025, 12.413], [4.578, 6.407, 7.927], [10.032, 4.611, 9.857], [1.482, 2.606, 12.902], [6.065, 5.632, 10.902], [6.924, 3.178, 10.456], [7.896, 7.128, 8.095], [5.435, 1.147, 6.859], [3.135, 2.264, 6.351], [9.962, 4.317, 7.139], [7.02, 0.554, 10.552], [4.354, 2.448, 8.754], [2.32, 7.533, 7.837], [6.473, 6.124, 6.169], [8.878, 5.3, 6.416], [1.109, 0.936, 5.332], [4.238, 8.401, 9.562], [0.96, 6.769, 8.313], [9.624, 3.639, 8.586], [4.681, 8.892, 7.062], [5.628, 5.337, 7.32], [1.796, 1.945, 9.141], [3.78, 10.468, 5.253], [1.51, 10.476, 12.317], [0.345, 2.249, 17.836], [1.161, 9.949, 9.778], [5.699, 5.706, 21.736], [6.954, 2.204, 23.318], [8.644, 2.299, 18.802], [1.079, 1.933, 19.703], [8.422, 5.708, 21.923], [5.7, 2.205, 21.735], [5.662, 0.455, 23.692], [1.183, 9.162, 16.177], [5.66, 7.461, 23.692], [9.749, 0.841, 19.908], [5.762, 8.737, 17.835], [2.069, 5.368, 15.422], [0.407, 3.957, 23.684], [9.539, 7.456, 22.21], [7.653, 5.768, 15.896], [9.854, 7.516, 20.081], [9.504, 3.85, 20.016], [4.366, 9.841, 18.621], [9.992, 1.661, 15.834], [6.956, 9.203, 23.318], [4.781, 0.58, 20.147], [3.175, 2.207, 21.932], [5.703, 9.202, 21.734], [9.537, 3.956, 22.21], [0.408, 0.456, 23.685], [3.663, 8.224, 19.662], [8.424, 9.206, 21.924], [5.178, 6.376, 15.691], [5.444, 0.521, 15.349], [4.286, 7.459, 22.222], [3.057, 10.085, 17.121], [8.104, 7.455, 23.74], [2.849, 3.957, 23.744], [2.112, 0.254, 19.747], [5.661, 3.959, 23.693], [8.51, 2.665, 16.832], [8.102, 3.956, 23.736], [1.699, 9.205, 23.317], [1.745, 6.667, 19.615], [0.407, 7.456, 23.685], [0.841, 8.858, 18.199], [7.7, 0.525, 18.036], [6.411, 6.948, 17.22], [1.566, 3.982, 19.276], [4.802, 3.689, 17.658], [0.45, 5.7, 21.728], [3.33, 1.188, 13.655], [1.7, 5.704, 23.316], [6.956, 5.706, 23.317], [6.758, 2.873, 19.008], [8.343, 7.418, 17.551], [3.122, 2.784, 16.615], [9.538, 0.457, 22.212], [3.172, 9.209, 21.932], [2.848, 0.457, 23.747], [3.173, 5.708, 21.93], [0.447, 2.204, 21.73], [8.104, 0.455, 23.739], [4.288, 0.457, 22.223], [5.956, 3.489, 16.009], [3.61, 1.0, 15.82], [1.575, 8.682, 19.947], [0.049, 5.625, 19.49], [4.289, 3.959, 22.22], [1.547, 0.701, 15.144], [6.752, 1.464, 16.469], [9.836, 5.743, 14.414], [0.449, 9.202, 21.73], [8.42, 2.206, 21.923], [1.701, 2.206, 23.316], [2.847, 7.457, 23.745], [1.57, 4.114, 17.07], [2.572, 8.454, 14.972], [10.2, 1.02, 13.727], [0.508, 3.367, 15.388], [10.343, 7.833, 15.844], [6.278, 5.037, 15.107], [3.71, 5.834, 19.504], [8.098, 1.025, 14.883], [0.788, 4.806, 14.396], [9.576, 6.667, 12.423], [3.444, 6.726, 14.341], [10.396, 5.428, 17.467], [3.32, 5.038, 17.617], [9.105, 9.265, 18.298], [9.348, 6.405, 16.164], [4.985, 1.511, 17.719], [5.694, 5.546, 18.378], [10.018, 10.38, 16.628], [5.459, 2.18, 19.948], [4.368, 3.611, 19.885], [5.756, 5.084, 13.46]]}, "structure_after_r2SCAN": {"cell_angstrom": [10.5, 10.5, 29.0], "elements": "O O Si O O O O O O O Si O O O Si Si O O Si Si O O Si Si O O Si O Si Si O Si Si Si Si Si O Si Si O Si O Si O O O O O Si O O O O O O Si O O O O O O O Si O O Si O O O O O O Hf Hf Hf O O O Hf O O O O O Hf O O O Hf Hf Hf O O O Hf O O O O O Hf O O O O O O O Hf O O O O Hf O Hf O O Hf Hf O O O Hf O O O O O Hf O Hf Hf Hf Hf O Hf O O O Hf O Hf O O O O Al Eu O Al Eu Eu O O Eu Al O O O Al O O", "tags": "10100010110100101111011010000011100011111111101011110000100000100001011122112221211122111112122221211212212122121111121221112222222111121112222111111111111111111111", "positions_angstrom": [[8.558, 8.838, 10.143], [10.096, 2.97, 6.177], [1.426, 9.286, 11.29], [10.276, 7.886, 8.3], [8.275, 9.634, 7.657], [0.673, 5.413, 7.419], [8.599, 5.238, 10.382], [6.567, 9.819, 5.512], [0.127, 3.706, 11.017], [2.758, 8.388, 11.448], [7.968, 6.648, 6.526], [4.73, 7.225, 12.34], [10.433, 0.871, 7.722], [6.603, 4.826, 8.518], [6.105, 6.301, 12.343], [10.237, 1.318, 6.167], [4.564, 9.852, 12.275], [8.168, 9.966, 12.561], [6.942, 1.933, 11.403], [1.566, 3.844, 11.774], [8.426, 7.992, 5.67], [3.604, 1.315, 10.953], [8.664, 0.834, 13.309], [3.906, 7.888, 8.076], [0.55, 5.924, 9.749], [9.047, 0.356, 5.543], [1.273, 0.52, 8.553], [5.052, 3.951, 6.697], [8.095, 9.594, 6.044], [8.754, 8.41, 8.609], [5.671, 1.803, 12.41], [4.464, 8.537, 11.232], [3.176, 2.396, 9.864], [2.573, 0.771, 6.013], [4.541, 2.48, 7.147], [5.128, 10.182, 6.177], [0.201, 8.403, 11.782], [1.512, 1.136, 13.448], [7.443, 9.596, 11.085], [7.504, 6.985, 12.696], [7.031, 4.743, 10.038], [6.174, 8.657, 10.97], [4.316, 0.907, 12.344], [2.788, 3.759, 10.699], [1.474, 5.204, 12.655], [2.347, 10.496, 7.448], [8.246, 2.08, 12.361], [4.578, 6.407, 7.927], [10.027, 4.61, 9.85], [1.533, 2.673, 12.871], [6.063, 5.693, 10.845], [6.896, 3.205, 10.455], [7.896, 7.128, 8.095], [5.435, 1.147, 6.859], [3.135, 2.264, 6.351], [9.962, 4.317, 7.139], [7.092, 0.59, 10.507], [4.354, 2.448, 8.754], [2.32, 7.533, 7.837], [6.473, 6.124, 6.169], [8.878, 5.3, 6.416], [1.109, 0.936, 5.332], [4.216, 8.422, 9.56], [0.96, 6.769, 8.313], [9.624, 3.639, 8.586], [4.681, 8.892, 7.062], [5.628, 5.337, 7.32], [1.799, 1.94, 9.15], [3.78, 10.468, 5.253], [1.572, 10.555, 12.288], [0.42, 2.393, 17.7], [1.177, 9.954, 9.773], [5.738, 5.838, 21.586], [6.993, 2.336, 23.168], [8.66, 2.465, 18.74], [1.084, 2.204, 19.592], [8.462, 5.84, 21.773], [5.739, 2.336, 21.586], [5.701, 0.587, 23.543], [1.166, 9.292, 16.182], [5.7, 7.593, 23.542], [9.754, 1.011, 19.804], [6.076, 8.841, 17.77], [2.09, 5.466, 15.326], [0.446, 4.088, 23.534], [9.578, 7.588, 22.061], [7.748, 5.794, 15.798], [9.622, 7.514, 19.956], [9.641, 3.983, 19.891], [4.678, 10.025, 18.428], [10.035, 1.765, 15.795], [6.996, 9.335, 23.168], [4.841, 0.676, 20.045], [3.214, 2.339, 21.782], [5.742, 9.333, 21.584], [9.576, 4.088, 22.06], [0.447, 0.588, 23.535], [3.786, 8.495, 19.428], [8.463, 9.337, 21.774], [5.295, 6.511, 15.557], [5.433, 0.602, 15.431], [4.326, 7.591, 22.072], [3.146, 10.279, 17.188], [8.143, 7.586, 23.591], [2.888, 4.088, 23.594], [2.116, 0.559, 19.739], [5.7, 4.09, 23.543], [8.556, 2.788, 16.762], [8.141, 4.088, 23.586], [1.738, 9.337, 23.168], [1.748, 6.977, 19.639], [0.446, 7.588, 23.535], [0.83, 9.014, 18.182], [7.642, 0.733, 18.004], [6.567, 7.031, 17.059], [1.654, 4.189, 19.148], [4.844, 3.867, 17.582], [0.489, 5.832, 21.578], [3.361, 1.254, 13.644], [1.74, 5.836, 23.166], [6.995, 5.838, 23.168], [6.861, 3.109, 19.037], [8.493, 7.528, 17.318], [3.186, 2.886, 16.56], [9.577, 0.589, 22.062], [3.211, 9.341, 21.782], [2.887, 0.589, 23.597], [3.212, 5.84, 21.78], [0.486, 2.336, 21.58], [8.143, 0.587, 23.589], [4.327, 0.589, 22.073], [6.003, 3.595, 15.936], [3.585, 1.096, 15.772], [1.816, 9.041, 19.82], [0.1, 5.853, 19.385], [4.328, 4.09, 22.071], [1.554, 0.816, 15.129], [6.804, 1.643, 16.377], [9.892, 5.814, 14.328], [0.488, 9.333, 21.58], [8.459, 2.337, 21.774], [1.74, 2.338, 23.166], [2.886, 7.588, 23.595], [1.618, 4.234, 16.959], [2.718, 8.762, 15.056], [10.239, 1.06, 13.69], [0.55, 3.452, 15.297], [10.488, 7.919, 15.661], [6.346, 5.115, 15.009], [3.732, 6.055, 19.36], [8.123, 1.133, 14.832], [0.832, 4.872, 14.295], [9.59, 6.693, 12.298], [3.437, 6.959, 14.317], [10.495, 5.574, 17.363], [3.362, 5.199, 17.46], [9.004, 9.381, 18.344], [9.453, 6.507, 16.04], [5.12, 1.747, 17.79], [5.767, 5.679, 18.214], [9.998, 10.485, 16.594], [5.489, 2.294, 19.768], [4.408, 3.759, 19.748], [5.835, 5.064, 13.368]]}, "run_times": ["melt and quench of 2 cells with the learned potential PET-MAD, 64 runs (164 atoms): 2,429 to 6,359 s each on 4 vCPUs (AMD EPYC, Intel Xeon).", "r²SCAN relaxation in VASP, 128 runs (164 atoms): 1,006 to 4,947 s each on 16 vCPUs (AMD EPYC, Intel Xeon).", "HSE06 single point in VASP, 4 runs (164 atoms): 1,212 to 1,855 s each on 16 vCPUs (AMD EPYC)."]}